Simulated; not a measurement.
{"property": "core-level binding energies and their shifts (XPS)", "surface": "bare NiSi(010), in the setting Pnma, whose b is the shortest axis", "species": "SiH2 (silylene), after a reaction on the surface. It is split into SiH (bonded to the surface's Ni and Si) and H (bonded to the surface's Ni). Within the adsorbate 1 Si–H bond opened. Within the slab 2 Ni–Si and 1 Si–Si bonds opened and 2 Si–Si bonds formed.", "structure_from": "r²SCAN+rVV10 in our DFT code relaxed it, after a search with a learned potential. That search was for the whole adsorbate and met this product on the way, so other products may lie lower, and the barrier to it wasn't calculated. In that functional it lies at -4.55 eV from the clean slab and the free adsorbate.", "series": ["Core levels of the products of the adsorption of SiHx on bare NiSi(010), in the setting Pnma, whose b is the shortest axis, changing the number of H", "Core levels of the products of the adsorption of SiH2 on bare silicides and aluminides, changing the compound"], "slab": "The slab was cut from the bulk crystal, with 5 atomic layers. The lowest 2 are held at the bulk's places. Here its cell has 40 Ni, 41 Si and 2 H in all, on 1.13 nm², which makes 0.89 of the added species per nm². This five-layer slab takes a (1×2) distortion of up to 0.5 Å, which is calculated and not a measured one, and an adsorbate can change it. The clean face is metastable, as a rearranged form of a slab of 80 atoms lies about 0.1 eV lower in r²SCAN+rVV10.", "definition": "A binding energy is the energy that takes one electron out of that atom's core shell, with the other electrons relaxed and the nuclei held, as in the main line of an X-ray photoelectron spectrum (XPS). It counts from the Fermi level. For a shift from a gas, the clean face's work function is added. A shift is this line less the other, so that a positive one is a higher binding energy. Its initial-state part is the change in the depth of the shell's Kohn–Sham level without a hole, and its final-state part is the rest, which is negative where the hole is better screened. Satellites, multiplets and vibrations are left out.", "method": "Plane-wave PAW DFT in VASP 6.6.1, in r²SCAN, RPBE and PBEsol, all on that one structure, with a cutoff of 450 eV, real-space projectors, Gaussian smearing of 0.15 eV, a shifted 3×3 mesh, and the Coulomb kernel cut off across the vacuum. The PAW files are Ni, Si_GW and H. Each energy is the difference of two self-consistent total energies, with and without the hole (ΔSCF). The hole is spherical and has no spin, and the rest of the core is frozen. The runs have no spin. The electron goes to the Fermi level. Our own classical correction, for a charge and its mirror image with the calculated dipole, takes out the repulsion of the hole's periodic images. Charges are Bader's, from critic2, and count the hole's own. They're only a rough guide to a shift, since a hole makes its atom's basin swell, and the border between two atoms of one element moves easily. So a species' gain of Bader electrons overstates what the hole draws from the slab, most of all where its atom is bonded to the surface. A bond here is a distance within about 0.4 Å of the sum of two covalent radii. For H that is 0.3 Å, so a line's fragment may be named without an H that bridges to the surface.", "scale": "The calculation gives only differences, so each functional is made to match one measured line of each element, which no shift depends on: Si 2p3/2 at 107.1 eV in SiH4 gas (our estimate from the 107.3 eV that Ozaki et al., 2016 give for Si 2p, which we take for the doublet's centre); Ni 2p3/2 at 852.8 eV from the Fermi level in NiAl (as given by Hsu et al., 1988).", "known_errors": "Our lab check was on faces of metals, clean and with atoms or small molecules. r²SCAN missed 19 measured shifts of the substrate's own top atoms by 0.07 eV on average, or 20% of their mean size (RPBE by 0.06 eV and PBEsol by 0.06 eV), and by 0.1 at most, and had the right sign in 15 of the 15 of 0.2 eV or more. It missed 34 binding energies by 0.20 eV on average, or 0.05% (RPBE by 0.26 eV and PBEsol by 0.27 eV), and by 0.7 at most. In a change of those from one species or surface to another it missed by 0.29 eV, or 23% of the changes' mean size. That met our own marks. It had no case like this one, with such a species on this sort of substrate, so these values' errors may be larger. The scale of Ni is set in a metallic crystal, and carries over to other materials less well. On such scales r²SCAN's binding energies of gases were off from measurements by -0.1 to +0.1 eV for Sn, -1.2 to -0.3 eV for Ti, -1.1 to -0.3 eV for Cr, +0.3 to +0.4 eV for Fe and +0.2 to +0.9 eV for Co (at most 0.3%), and no other element was tested. A distance between such a line and another element's has that error too, and shifts between like compounds should be surer. On the molecules by which we chose the PAW files, r²SCAN's shifts differed on average from those of all-electron PySCF, whose whole core relaxes, by 0.18 eV for Si (7%; 6 molecules; 0.11 eV in the final-state part alone) and 0.08 eV for Ni (8%; 3 molecules; 0.23 eV in the final-state part alone). In tests on Al, Cu or Ru, a line moved by 0.02 eV on average and 0.07 at most with the holes twice as far apart, at the same coverage (6 holes, in PBEsol); by 0.01 eV on average and 0.02 at most with a finer k-mesh (6 holes, in PBEsol); by 0.04 eV on average and 0.14 at most with a cutoff of 600 eV and exact projectors (6 holes, in r²SCAN). At the top of a tall species the holes' distance moved one by 0.11 eV. No thicker slab of a metal was tested. No shift of a surface species from a free molecule was checked against measurements, and such a one also has the error of the face's vacuum level. The lines are for this coverage, and include the field of the species in the other cells. In three PBEsol tests outside metals, a quarter of the coverage moved a line by 0.14 to 0.37 eV, or 14 to 27% of the species' change to the vacuum level. A line also depends on its structure: bonds 0.02 Å shorter moved one molecule's Hf 4f by 0.22 eV.", "substrate": {"about": "Its own lines are of a hole in a supercell of 96 atoms of the bulk crystal, at the slab's calculated lattice. The scales' crystals have lattices of their own, so even a pure metal's line can differ a little from the one that sets its scale.", "binding_energy_eV": {"Ni 2p3/2": {"r²SCAN": 853.74, "RPBE": 853.68, "PBEsol": 853.66}, "Si 2p3/2": {"r²SCAN": 99.57, "RPBE": 99.68, "PBEsol": 99.77}}, "clean_face's_work_function_eV": {"r²SCAN": 4.72, "RPBE": 4.54, "PBEsol": 4.73}, "work_function_with_the_species_in_r²SCAN_eV": 4.76}, "lines": [{"line": "Si 2p3/2", "atom": "Si1", "which_is": "Si in SiH, bonded to H, and to 4 Ni and Si of the surface", "atoms_like_it_with_itself": 1, "bond_lengths_ang": {"H": [1.49], "surface Ni": [2.28, 2.4, 2.41, 2.41], "surface Si": [2.48]}, "height_over_the_clean_face's_outermost_heavy_atom_ang": 0.2, "binding_energy_eV": {"r²SCAN": 99.74, "RPBE": 99.81, "PBEsol": 99.88}, "shifts": [{"from": "the substrate's own line", "eV": {"r²SCAN": 0.18, "RPBE": 0.13, "PBEsol": 0.12}, "initial-state_part_in_r²SCAN_eV": 0.02, "final-state_part_in_r²SCAN_eV": 0.16}, {"from": "free SiH2's Si bonded to 2 H", "eV": {"r²SCAN": -3.82, "RPBE": -3.95, "PBEsol": -3.81}, "initial-state_part_in_r²SCAN_eV": 0.5, "final-state_part_in_r²SCAN_eV": -4.32}], "in_r²SCAN": {"bader_charge_without_and_with_the_hole_e": [1.07, 0.12], "species'_gain_of_bader_electrons_with_the_hole": 1.61, "correction_for_the_hole's_images_already_included_eV": 0.0}}, {"line": "Ni 2p3/2", "atom": "Ni2", "which_is": "surface Ni bonded to H and 4 Si, and to Si of the species", "atoms_like_it_with_itself": 1, "bond_lengths_ang": {"H": [1.65], "Si": [2.28, 2.35, 2.36, 2.73], "species Si": [2.4]}, "height_over_the_clean_face's_outermost_heavy_atom_ang": -0.1, "binding_energy_eV": {"r²SCAN": 853.01, "RPBE": 853.0, "PBEsol": 853.0}, "shifts": [{"from": "the substrate's own line", "eV": {"r²SCAN": -0.73, "RPBE": -0.68, "PBEsol": -0.67}, "initial-state_part_in_r²SCAN_eV": -0.67, "final-state_part_in_r²SCAN_eV": -0.06}], "in_r²SCAN": {"bader_charge_without_and_with_the_hole_e": [-0.23, 0.1], "correction_for_the_hole's_images_already_included_eV": 0.0}}, {"line": "Ni 2p3/2", "atom": "Ni3", "which_is": "surface Ni bonded to H and 4 Si, and to Si of the species", "atoms_like_it_with_itself": 1, "bond_lengths_ang": {"H": [1.66], "Si": [2.27, 2.33, 2.33, 2.44], "species Si": [2.28]}, "height_over_the_clean_face's_outermost_heavy_atom_ang": 0.1, "binding_energy_eV": {"r²SCAN": 853.51, "RPBE": 853.45, "PBEsol": 853.44}, "shifts": [{"from": "the substrate's own line", "eV": {"r²SCAN": -0.23, "RPBE": -0.23, "PBEsol": -0.23}, "initial-state_part_in_r²SCAN_eV": -0.31, "final-state_part_in_r²SCAN_eV": 0.08}], "in_r²SCAN": {"bader_charge_without_and_with_the_hole_e": [-0.46, -0.08], "correction_for_the_hole's_images_already_included_eV": 0.0}}, {"line": "Si 2p3/2", "atom": "Si4", "which_is": "surface Si bonded to 6 Ni, and to Si of the species", "atoms_like_it_with_itself": 1, "bond_lengths_ang": {"Ni": [2.25, 2.31, 2.34, 2.35, 2.38, 2.43], "species Si": [2.48]}, "height_over_the_clean_face's_outermost_heavy_atom_ang": -1.4, "binding_energy_eV": {"r²SCAN": 99.43, "RPBE": 99.54, "PBEsol": 99.63}, "shifts": [{"from": "the substrate's own line", "eV": {"r²SCAN": -0.14, "RPBE": -0.14, "PBEsol": -0.13}, "initial-state_part_in_r²SCAN_eV": -0.17, "final-state_part_in_r²SCAN_eV": 0.03}], "in_r²SCAN": {"bader_charge_without_and_with_the_hole_e": [0.52, -0.39], "correction_for_the_hole's_images_already_included_eV": 0.0}}, {"line": "Ni 2p3/2", "atom": "Ni5", "which_is": "surface Ni bonded to 5 Si, and to Si of the species", "atoms_like_it_with_itself": 1, "bond_lengths_ang": {"Si": [2.29, 2.31, 2.38, 2.39, 2.44], "species Si": [2.41]}, "height_over_the_clean_face's_outermost_heavy_atom_ang": -1.4, "binding_energy_eV": {"r²SCAN": 853.46, "RPBE": 853.4, "PBEsol": 853.39}, "shifts": [{"from": "the substrate's own line", "eV": {"r²SCAN": -0.28, "RPBE": -0.27, "PBEsol": -0.27}, "initial-state_part_in_r²SCAN_eV": -0.24, "final-state_part_in_r²SCAN_eV": -0.04}], "in_r²SCAN": {"bader_charge_without_and_with_the_hole_e": [-0.5, -0.11], "correction_for_the_hole's_images_already_included_eV": 0.0}}, {"line": "Ni 2p3/2", "atom": "Ni6", "which_is": "surface Ni bonded to 6 Si, and to Si of the species", "atoms_like_it_with_itself": 1, "bond_lengths_ang": {"Si": [2.35, 2.36, 2.38, 2.51, 2.52, 2.56], "species Si": [2.41]}, "height_over_the_clean_face's_outermost_heavy_atom_ang": -1.3, "binding_energy_eV": {"r²SCAN": 853.41, "RPBE": 853.36, "PBEsol": 853.36}, "shifts": [{"from": "the substrate's own line", "eV": {"r²SCAN": -0.33, "RPBE": -0.32, "PBEsol": -0.31}, "initial-state_part_in_r²SCAN_eV": -0.24, "final-state_part_in_r²SCAN_eV": -0.09}], "in_r²SCAN": {"bader_charge_without_and_with_the_hole_e": [-0.39, -0.01], "correction_for_the_hole's_images_already_included_eV": 0.0}}], "agreement_of_the_functionals": {"shifts_whose_sign_they_agree_on": 7, "shifts_whose_sign_they_disagree_on": 0, "their_mean_span": "0.04 eV, or 5% of the shifts' mean size"}, "clean_face's_top_atoms'_binding_energies_in_r²SCAN_eV": ["Si bonded to 4 Ni and Si, 0.0 Å deep: 98.99", "Ni bonded to 4 Si, 0.0 Å deep: 852.90", "Si bonded to 5 Ni, 0.0 Å deep: 99.49", "Ni bonded to 5 Si, 0.1 Å deep: 852.82", "Ni bonded to 6 Si, 1.4 Å deep: 853.49", "Si bonded to 6 Ni and Si, 1.7 Å deep: 99.35", "Ni bonded to 6 Si, 2.0 Å deep: 853.55"], "structure": {"about": "In Å, with z along the outward normal. The atoms with lines are numbered, and the rest of the species and the slab's nearest atoms follow.", "cell_ang": [[10.179, 0.0, 0.0], [0.0, 11.095, 0.0], [0.0, 0.0, 19.0]], "atoms": ["Si1 0.00 0.00 0.00", "Ni2 0.74 -2.27 -0.24", "Ni3 -1.74 -1.46 -0.09", "Si4 1.78 -0.66 -1.60", "Ni5 0.89 1.55 -1.61", "Ni6 -1.65 0.90 -1.52", "H 0.32 0.57 1.33", "H -0.44 -1.86 0.85", "Ni 3.31 -1.52 -0.19", "Si -0.82 -2.53 -1.88", "Si -0.78 3.12 -1.62", "Si -0.04 0.40 -3.38", "Ni 3.46 0.93 -1.52", "Si -3.30 -0.77 -1.68", "Si -2.89 0.42 0.67", "Ni 0.80 -1.78 -3.40", "Si -2.58 2.03 -3.36", "Si 2.58 -3.73 -0.19", "Si 2.50 2.58 -0.18", "Ni 3.36 -1.11 -3.39", "Si 2.52 2.04 -3.36", "Si -2.51 -3.78 -0.23", "Si -2.60 2.64 0.02", "Ni 0.91 -3.98 -2.11", "Ni -4.15 1.50 -1.55", "Ni 0.82 3.57 -3.42", "Ni -4.29 -2.35 -0.26", "Si 0.12 -4.93 -0.19", "Ni -1.73 -1.11 -3.43", "Ni 0.77 3.95 -0.23", "Si 4.31 -2.53 -1.86"]}, "run_times": ["the ground state of a slab in VASP, in PBEsol and then RPBE and then r²SCAN (83 atoms): 1,406 s on 16 vCPUs (AMD EPYC).", "a core hole of a slab in VASP, in PBEsol and then RPBE and then r²SCAN, 6 runs (83 atoms): 863 to 1,486 s each on 16 vCPUs (AMD EPYC, Intel Xeon)."]}